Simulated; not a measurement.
{"formula": "LiGdCr2O8", "space_group": "I-4m2", "property": "Bader charges", "method": {"name": "r²SCAN, with Bader's analysis of the density", "program": "our DFT code", "known_error": "In our tests on over 100 crystals, our DFT code's and VASP's mean charges of an element differed by 0.01 e in the median, and by about 0.3 e at most, in perchlorates, where our DFT code's match a calculation with all the electrons."}, "notes": ["Sites are numbered by element in the order of the structure's list, and are given only where an element's atoms differ by 0.05 e or more.", "A Bader charge is not an oxidation state: in a salt it's usually smaller, and in an alloy it also counts how the atoms share the space.", "Our own script averages the atoms' charges, and gives any maximum of the density on a bond between two like atoms of a non-metal or metalloid to those atoms.", "The remaining notes are on the crystal's structure and ground state.", "The gap in r²SCAN is typically 20 to 30% too narrow, by our tests.", "r²SCAN can choose the wrong magnetic order, or give one to a crystal that really has none."], "caution": "The crystal's structure or ground state is in some doubt; see the notes after the results.", "values": {"mean_charges_e": {"Li": 0.94, "Gd": 2.26, "Cr": 2.2, "O": -0.95}, "charges_of_unlike_sites_e": {"Cr1": 2.23, "Cr2": 2.18}, "mean_basin_volumes_Å3": {"Li": 3.8, "Gd": 13.8, "Cr": 7.0, "O": 15.6}}, "structure": {"cell": {"a": 7.102, "c": 6.196}, "sites": [["Li", "2a", 0, 0, 0], ["Gd", "2c", 0, 0.5, 0.25], ["Cr", "2b", 0, 0, 0.5], ["Cr", "2d", 0, 0.5, 0.75], ["O", "8i", 0.1844, 0, 0.6577], ["O", "8i", 0.3182, 0, 0.0859]], "relaxed_in": "r²SCAN", "starting_structure": "a calculated one, made by putting other elements into a structure from the Materials Project or the Crystallography Open Database and relaxing it with the learned potential PET-OMat"}, "ground_state": {"method": "r²SCAN", "program": "our DFT code", "energy_above_hull_meV_per_atom": 3, "magnetic_order": "ferromagnetic", "kind_of_order_is_decided_in_this_method": false}, "notes_on_the_results": {"notes": ["The remaining notes are on the crystal's structure and ground state.", "The magnetic order is undecided, since the lowest states are too close to rank with confidence."]}, "run_times": {"this_property": ["Our DFT code, r²SCAN single point with Bader charges (12 atoms, 256 k-points, spin-polarised): 2.5 min on 4 vCPUs (Intel Xeon)."]}}